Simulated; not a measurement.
{"formula": "BaGa2O4", "space_group": "P6_3", "property": "refractive index and optical absorption", "method": {"name": "r²SCAN by independent particles, moved to HSE06's gap, without excitons, local fields, phonons or spin–orbit coupling", "program": "dft", "known_error": "In our tests on 54 crystals with direct gaps over 1.2 eV, it missed the refractive index measured below the gap by 3% on average, while Abbe numbers were about a quarter too high, and absorption near the edge was often only half the measured."}, "notes": ["The remaining notes are on the crystal's structure and ground state.", "The gap in r²SCAN is typically 20 to 30% too narrow, by our tests."], "values": {"refractive_index_at_long_wavelengths": 1.76, "electronic_permittivity": 3.08, "refractive_index_at_589_nm": 1.78, "refractive_index_at_589_nm_by_polarisation": {"across c": 1.79, "along c": 1.76}, "birefringence_at_long_wavelengths": 0.027, "birefringence_at_589_nm": 0.029, "abbe_number": 42, "onset_of_direct_absorption_at_1_per_μm_eV": 4.93, "onset_above_band_gap_eV": 0.09, "onset_of_direct_absorption_at_10_per_μm_eV": 5.65, "direct_absorption_at_589_nm_per_μm": 0, "efficiency_of_an_ideal_solar_cell_0.5_μm_thick_by_direct_absorption_percent": 0.0}, "structure": {"cell": {"a": 10.719, "c": 8.836}, "sites": [["Ba", "2a", 0, 0, 0], ["Ba", "6c", 0.018, 0.5078, 0.4805], ["Ga", "2b", "1/3", "2/3", 0.283], ["Ga", "2b", "1/3", "2/3", 0.7056], ["Ga", "6c", 0.1493, 0.8258, 0.7879], ["Ga", "6c", 0.152, 0.8228, 0.1726], ["O", "2b", "1/3", "2/3", 0.4947], ["O", "6c", 0.0014, 0.6851, 0.6728], ["O", "6c", 0.0072, 0.8327, 0.271], ["O", "6c", 0.0763, 0.7721, 0.9804], ["O", "6c", 0.1696, 0.6672, 0.2295], ["O", "6c", 0.1746, 0.4955, 0.7631]], "relaxed_in": "r²SCAN", "starting_structure": "a calculated one from the Materials Project"}, "ground_state": {"method": "r²SCAN", "program": "dft", "energy_above_hull_meV_per_atom": 6, "magnetic_order": "none"}, "notes_on_the_results": {"notes": ["Every transition is moved up by 1.08 eV, which makes the least direct gap 4.84 eV, as in HSE06. That is also its band gap.", "The transition across r²SCAN's least direct gap, at Γ, is allowed: its Kane energy 2|p|²/m is 1.54 eV, as a mean over polarisations (0.00 across c and 4.6 along c).", "Some polarisation reaches 1 per μm at 4.85 eV, and at 5.04 eV all of them do, a spread of 0.19 eV. By axis, it is first reached at 5.04 eV across c and 4.85 eV along c.", "Up to 12 eV, the mean ε₂, smoothed by 0.1 eV, has a peak of 2.7 at 7.8 eV.", "The onsets share the error of HSE06's gap. In our tests on crystals other than halides to which it gave 4 to 6 eV, HSE06 missed 14 measured band gaps by 0.4 eV on average, nearly always too narrow, and 28 edges of absorption by as much, either way.", "The remaining notes are on the crystal's structure and ground state.", "The crystal lies 6 meV per atom above another structure of this formula, one built by analogy with a form of BaFe₂O₄, in space group Cmc2_1."]}, "run_times": {"this_property": ["HSE06 single point with band energies (56 atoms, 12 k-points, bands at 4 k-points): 73 s on 32 vCPUs (AMD EPYC).", "r²SCAN single point with independent-particle optics (56 atoms, 36 k-points, 460 bands, k·p interpolation between the k-points): 1.8 min on 16 vCPUs (AMD EPYC).", "r²SCAN single point with independent-particle optics (56 atoms, 36 k-points, 1 k-point for the optics, 141 empty bands): 59 s on 16 vCPUs (AMD EPYC).", "Together these used 83 vCPU-minutes."]}}